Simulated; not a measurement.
{"formula": "Mg2ZnTe3", "space_group": "Cc", "property": "point defect", "of": {"defect": "Zn on Te's site", "site": ["Te", "4a", 0.3824, 0.077, 0.1364]}, "method": {"name": "r²SCAN+rVV10 supercell at one k-point, searched from several starting structures in PBEsol, corrected for its size, and set against HSE06's band edges", "program": "VASP 6.6.1, with our DFT code for the band edges and the permittivity, and pydefect 0.10.1 for the correction", "known_error": "This sort of defect wasn't checked systematically, but donors' levels deeper than 0.1 eV were 0.4 eV from measured ones on average, and anion vacancies' 0.6 eV; formation energies were 0.5 eV off for Schottky and Frenkel pairs, nearly all in halides, and a like calculation of neutral oxygen vacancies was 0.8 eV off."}, "notes": ["The remaining notes are on the crystal's structure and ground state.", "The gap in r²SCAN+rVV10 is typically 20 to 30% too narrow, by our tests.", "With spin–orbit coupling a gap in r²SCAN+rVV10 is usually too narrow, so it needn't be nearer the real one than the gap without."], "caution": "Some of these results are doubtful; see the notes after them.", "values": {"host_band_gap_eV": 2.93, "stable_charges": [2, 1, 0, -1, -2], "transition_levels": [{"charges": "+2/+1", "above_valence_band_eV": 1.05, "below_conduction_band_eV": 1.87}, {"charges": "+1/0", "above_valence_band_eV": 1.24, "below_conduction_band_eV": 1.69}, {"charges": "0/-1", "above_valence_band_eV": 2.05, "below_conduction_band_eV": 0.88}, {"charges": "-1/-2", "above_valence_band_eV": 2.64, "below_conduction_band_eV": 0.29}], "formation_energy_with_fermi_level_at_valence_band_top_eV": {"+2": 0.67, "+1": 1.73, "0": 2.96, "-1": 5.02, "-2": 7.66, "-3": 11.15}, "formation_energy_with_fermi_level_in_mid_gap_eV": 2.96, "growth_for_these_energies": {"favours_the_defect": "most", "chemical_potentials_from_elements_at_0_K_eV": {"Zn": 0.0, "Te": -1.07}, "in_equilibrium_with": ["the phases into which the crystal would decompose, in its place", "elemental Zn", "solid ZnTe from the Materials Project"]}, "opposite_growth": {"chemical_potentials_from_elements_at_0_K_eV": {"Zn": -0.98, "Te": -0.09}, "in_equilibrium_with": ["the phases into which the crystal would decompose, in its place", "solid MgTe from the Materials Project", "solid ZnTe from the Materials Project", "solid MgTe₂ from the Materials Project"], "adds_to_formation_energy_eV": 1.96}, "unpaired_electrons": {"+2": 0, "+1": 1, "0": 0, "-1": 1, "-2": 0}, "capture_of_a_carrier": {"charge_before": 1, "captures": "electron", "zero_phonon_line_eV": 1.69, "relaxation_energy_eV": 0.72, "mean_phonon_energy_meV": 14, "huang_rhys_factor": 50.9, "classical_barrier_to_nonradiative_capture_eV": 0.33, "emission_peak_if_radiative_eV": 0.97, "emission_width_at_300_K_eV": 0.46}}, "structure": {"cell": {"a": 7.737, "b": 13.444, "c": 7.714, "beta": 109.17}, "sites": [["Mg", "4a", 0, 0.0841, 0], ["Mg", "4a", 0.0006, 0.253, 0.5006], ["Zn", "4a", 0.0012, 0.4199, 0.0014], ["Te", "4a", 0.3633, 0.4159, 0.1189], ["Te", "4a", 0.3799, 0.2421, 0.6199], ["Te", "4a", 0.3824, 0.077, 0.1364]], "relaxed_in": "r²SCAN+rVV10", "starting_structure": "a calculated one from the Alexandria database"}, "ground_state": {"method": "r²SCAN+rVV10", "program": "our DFT code", "energy_above_hull_meV_per_atom": 14, "magnetic_order": "none"}, "notes_on_the_results": {"notes": ["Charges from +2 to −4 were calculated, in a supercell of 48 atoms whose images lie 11.8 Å apart. There, at one mean-value k-point, away from Γ, VASP relaxed 25 defect structures with PBEsol, and then, with r²SCAN+rVV10, the best at each charge that the defect held. A relaxation stops, often at its first step in the second functional, once it is predicted to gain under 4 meV more in the first or 8 meV in the second, and that gain is counted. One that runs out of steps may have up to 50 meV left. The size correction (after Kumagai and Oba) uses a static permittivity of 8.2. Of two sites it is on the one that is lowest at a charge of −4, by 0.61 eV in PBEsol. Its other charges were started only there, and on another site its levels may differ.", "Aligned by the mean electrostatic potential, HSE06's valence-band top lies 0.27 eV below r²SCAN+rVV10's, and its conduction-band bottom 0.06 eV above r²SCAN+rVV10's, whose gap is 2.59 eV with the supercell's settings. These values leave out spin–orbit coupling, which narrows the ground state's gap by 0.25 eV. Unless it is said below, a deep level stays put while those edges move, so its depth changes by that edge's shift.", "At a charge of −2, it has 2 Zn at 2.34 Å and 2 Mg at 2.68 Å, where Te had 2 Zn at 2.65 Å and 2 Mg at 2.79 Å, and lies 0.4 Å off the site, and 2 Mg atoms have moved 0.7 Å off their sites. At a charge of −1, with one unpaired electron and 59% of the atoms' spin on two Zn and one Mg, it has 2 Zn at 2.39 to 2.45 Å and 2 Mg at 2.71 to 2.74 Å, where Te had 2 Zn at 2.65 Å and 2 Mg at 2.79 Å, and lies 0.4 Å off the site, and one Zn atom has moved 0.9 Å off its site. At a charge of 0, it has 2 Zn at 2.44 Å and 2 Mg at 2.86 Å, where Te had 2 Zn at 2.65 Å and 2 Mg at 2.79 Å, and lies 0.4 Å off the site, and one Zn atom has moved 0.8 Å off its site. At a charge of +1, with one unpaired electron and 61% of the atoms' spin on three Zn, it has 2 Zn at 2.49 Å and 1 Mg at 3.22 Å, where Te had 2 Zn at 2.65 Å and 2 Mg at 2.79 Å (of which 1 Mg is now 3.88 Å away), and lies 0.7 Å off the site. At a charge of +2, it has 2 Zn at 2.81 to 2.85 Å, 1 Mg at 3.10 Å and 1 Te at 3.30 Å, where Te had 2 Zn at 2.65 Å and 2 Mg at 2.79 Å (of which 1 Mg is now 4.65 Å away), and lies 1.3 Å off the site.", "These energies put the crystal 14 meV per atom above its competing phases of other formulas, which is within the functional's error, so it is taken as level with them, which narrows the chemical potentials' range or fixes them.", "At a charge of +1 the defect can capture an electron from the conduction-band bottom, which frees 1.69 eV. The atoms then move, by 15.0 amu^½ Å in mass-weighted distance, and give 0.72 eV to phonons, so the emission peaks at 0.97 eV. Of that relaxation, 0.08 eV is the correction for the cell's size, mostly for the ions' polarisation beyond it. The motion and its forces are only those within the cell. By the forces that set off that motion, the phonons' mean energy is 14 meV, and so the Huang–Rhys factor is 51. That makes the band 0.24 eV wide at half its height in the cold, and 0.46 eV at 300 K. The two states' parabolas cross 0.33 eV up, which is the classical barrier to capture without light. Any error in HSE06's gap passes into these energies. Stiff modes rule the phonons' mean energy, so the Huang–Rhys factor is a lower bound. In our tests in GaN, this method's emission peaks were 0.15 to 0.9 eV too low.", "It didn't settle on every site, so a lower one may have been missed. That near the conduction-band bottom, and at so high a charge, (−1/−2) may not lie in the gap at all, given the error of the correction for the cell's size.", "These further numbers aren't settled. At a charge of −1 the search for a trapped hole found one that is bound by 2.64 eV, but only 25% of it lies on its leading atom.", "With the Fermi level at the valence-band top, the formation energy is 14.88 eV at a charge of −4. By these runs that charge is never stable, and in a larger cell the defect may not keep it.", "The size correction reaches 2.1 eV, so the energy at a charge of −3 is less sure. The charge +1 is stable by only 0.09 eV, which is within this method's error, so it may not be stable at all. Only the nearest neighbours are listed, so longer bonds may be left out. HSE06 often makes so wide a gap too narrow, by a few tenths of an eV or, in the widest, by over 2 eV, so levels may lie further from one edge or both than is given, and one just inside the true gap may be missed. The edges' error also passes into the formation energies of charged states, and of those with a shallow or localised carrier."]}, "run_times": {"this_property": ["Our DFT code, r²SCAN single point, 2 runs (12 atoms): 28 s (3×3×3 k-mesh) and 40 s (5×5×5 k-mesh) on 4 vCPUs.", "Our DFT code, r²SCAN single point with band energies, 3 runs (12 atoms): from 17 s (4×4×4 k-mesh, bands at 4 k-points) to 2.6 min (3×3×3 k-mesh, bands at 80 k-points) on 4 vCPUs, summing to 3.2 min.", "Our DFT code, HSE06 single point with band energies (12 atoms, 3×3×3 k-mesh, bands at 3 k-points): 75 s on 16 vCPUs (AMD EPYC).", "Our DFT code, r²SCAN DFPT Γ-point phonons, permittivity and Born charges with their ground state (12 atoms, 36 k-points, further k-points of its own for the field's response): 8.8 min on 4 vCPUs (Intel Xeon Platinum 8259CL).", "pydefect, finite-size charge corrections, 35 runs: 2 to 6 s each on 4 vCPUs, summing to 85 s.", "Its runs, timed or not, include those on the perfect crystal, and any on an element, but not those behind its hull of competing phases."]}}